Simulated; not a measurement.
{"formula": "CaNi2As2", "space_group": "I4/mmm", "property": "orbital make-up of the electronic states", "method": {"name": "r²SCAN, with Löwdin's projections of the states", "program": "our DFT code", "known_error": "In our tests on 61 crystals, our DFT code and VASP agreed within 0.05 eV on a centre and 1 point on a share nine times in ten, but another choice of orbitals often changes a share by 10 to 60% of itself, and typically moves a centre by 0.1 eV, or by 0.3 for an early metal's d and 0.7 for a metal's p."}, "notes": ["Our DFT code projects the states on free atoms' orbitals, made orthogonal by Löwdin's method, and our own script averages over energy, so counts and shares are approximate.", "A shell's centre is the mean energy of the middle 80% of its filled states, over all its element's atoms, and its marks are the means around their 10% and 90% points. Its count includes its share of the bonds, so a formally empty shell has one too.", "Energies are from the Fermi level, and states are counted down to −12 eV, or −17 for As 4s and As 4p. A shell may have gaps between its marks, so its centre is a mean and needn't be a level. Weight in a distant band can pull a mark far out, and the centre too.", "Densities of states are of both spins, and are converged to about 5%, except beside narrow peaks and in dips. Those at the Fermi level are averaged over about 0.1 eV, so beside a steep edge they take in its tail.", "The rest of the states lies in shells that aren't named, such as most elements' outer s, or in no orbital, as between the atoms. Most metals' empty p shells aren't projected on, so their neighbours' counts and shares take in part of that weight.", "The empty d shell of Ca is projected on for the shares, and not for the counts.", "The d shell of Ca is wide enough to take in part of the neighbours' states, so its weight at the Fermi level can be too high."], "values": {"filled_shells": {"Ni 3d": {"electrons_per_atom": 9.0, "centre_eV": -2.07, "lower_mark_eV": -3.9, "upper_mark_eV": -0.7}, "As 4s": {"electrons_per_atom": 1.7, "centre_eV": -12.1, "lower_mark_eV": -13.4, "upper_mark_eV": -7.2}, "As 4p": {"electrons_per_atom": 4.0, "centre_eV": -4.41, "lower_mark_eV": -6.4, "upper_mark_eV": -1.4}}, "states_at_the_fermi_level_per_eV_per_atom": 0.46, "mean_states_per_eV_per_atom_in_ranges_from_the_fermi_level": {"−1.5 to 0 eV": 0.8, "−0.3 to 0 eV": 0.59, "0 to 0.3 eV": 0.4, "0 to 1.5 eV": 0.35}, "shares_at_the_fermi_level_percent": {"Ni 3d": 53, "As 4p": 26, "Ca 3d": 11, "As 4s": 3, "the rest": 7}, "states_at_the_fermi_level_per_eV_per_atom_of_its_element": {"Ca 3d": 0.25, "Ni 3d": 0.61, "As 4s": 0.033, "As 4p": 0.3}}, "structure": {"cell": {"a": 4.065, "c": 9.884}, "sites": [["Ca", "2a", 0, 0, 0], ["Ni", "4d", 0, 0.5, 0.25], ["As", "4e", 0, 0, 0.3675]], "relaxed_in": "r²SCAN", "starting_structure": "a calculated one from the Materials Project"}, "ground_state": {"method": "r²SCAN", "program": "our DFT code", "energy_above_hull_meV_per_atom": 0, "magnetic_order": "none"}, "notes_on_the_results": {"notes": ["Within 1.5 eV of the Fermi level the density of states, per eV and atom and averaged over about 0.1 eV, is highest (1.27) at −0.70 eV. It stays above half of that from −0.88 to −0.18 eV. Within 1.5 eV of the Fermi level it is lowest (0.33) at +1.05 eV."]}, "run_times": {"this_property": ["Our DFT code, r²SCAN single point with density of states, 2 runs (5 atoms, 10×10×10 k-mesh, 18×18×18 k-mesh for the density of states): 29 to 30 s each on 4 vCPUs (AMD EPYC).", "Of these, the runs added for the analysis of the shells used 1.9 vCPU-minutes.", "Of these, the runs added for the analysis of the Fermi level used 2.0 vCPU-minutes."]}}